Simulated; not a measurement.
{"formula": "MgIr2Ge2", "space_group": "P4/nmm", "property": "band gap", "method": {"name": "HSE06, without phonons or spin–orbit coupling", "program": "dft", "known_error": "In our tests HSE06 closed several narrow gaps, of up to 0.3 eV, and an optical one of 0.75 eV. A zero can also be false where the real crystal has a lower symmetry."}, "structure": {"origin_choice": 2, "cell": {"a": 4.007, "c": 10.575}, "sites": [["Mg", "2c", 0.25, 0.25, 0.2353], ["Ir", "2a", 0.75, 0.25, 0], ["Ir", "2c", 0.25, 0.25, 0.6382], ["Ge", "2b", 0.75, 0.25, 0.5], ["Ge", "2c", 0.25, 0.25, 0.8668]], "relaxed_in": "r²SCAN", "starting_structure": "a calculated one from the Alexandria database"}, "values": {"band_gap_eV": 0.0, "band_gap_with_spin_orbit_eV": null}, "ground_state": {"method": "r²SCAN", "program": "dft", "energy_above_hull_meV_per_atom": 79, "band_gap_eV": 0.0, "band_gap_with_spin_orbit_eV": 0.0, "magnetic_order": "none"}, "notes_on_the_results": {"notes": ["HSE06 with spin–orbit coupling wasn't run, since so plain a metal would have no gap with it either."]}, "run_times": {"this_property": ["HSE06 single point with band energies (10 atoms, 147 k-points, bands at 7 k-points): 25 s on 16 vCPUs (AMD EPYC)."]}}